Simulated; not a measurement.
{"formula": "BiSnBS4", "space_group": "P2_1", "property": "point defect", "of": {"defect": "In on Sn's site"}, "method": {"name": "r²SCAN+rVV10 supercell at one k-point, searched from several starting structures in PBEsol, corrected for its size, and set against HSE06's band edges", "program": "VASP 6.6.1, with our DFT code for the band edges and the permittivity, and pydefect 0.10.1 for the correction"}, "notes": ["Charges from +1 to −1 were calculated, in a supercell of 56 atoms whose images lie 11.2 Å apart. There, at one mean-value k-point, away from Γ, VASP relaxed ten defect structures with PBEsol, and then, with r²SCAN+rVV10, the best at each charge that the defect held. A relaxation stops, often at its first step in the second functional, once it is predicted to gain under 4 meV more in the first or 8 meV in the second, and that gain is counted. One that runs out of steps may have up to 50 meV left. The size correction (after Kumagai and Oba) uses a static permittivity of 11 to 56 by axis.", "Only the nearest neighbours are listed, so longer bonds may be left out.", "The remaining notes are on the crystal's structure and ground state.", "Without spin–orbit coupling, the gap in r²SCAN+rVV10 of a compound of Pb, Bi or Po can be far wider than the real one, as it is in PbTe and Bi₂Te₃.", "With spin–orbit coupling a gap in r²SCAN+rVV10 is usually too narrow, so it needn't be nearer the real one than the gap without."], "caution": "Some of these results are doubtful; see the notes after them.", "values": {"host_band_gap_eV": 2.05, "stable_charges": [1, -1], "further_charges_may_be_stable": true, "transition_levels": [{"charges": "+1/-1", "above_valence_band_eV": 0.96, "below_conduction_band_eV": 1.09}], "formation_energy_with_fermi_level_at_valence_band_top_eV": {"+1": 0.04, "-1": 1.96}, "formation_energy_with_fermi_level_in_mid_gap_eV": 0.94, "growth_for_these_energies": {"favours_the_defect": "most", "chemical_potentials_from_elements_at_0_K_eV": {"In": -1.12, "Sn": -0.47}, "in_equilibrium_with": ["solid BS from our own calculations", "solid BiInS₃ (structure by analogy)"]}}, "structure": {"cell": {"a": 5.979, "b": 6.267, "c": 9.124, "beta": 107.63}, "sites": [["Bi", "2a", 0.1919, 0, 0.355], ["Sn", "2a", 0.2301, 0.0724, 0.9426], ["B", "2a", 0.3468, 0.4963, 0.3032], ["S", "2a", 0.0651, 0.4929, 0.3398], ["S", "2a", 0.0967, 0.4801, 0.9218], ["S", "2a", 0.4931, 0.251, 0.2826], ["S", "2a", 0.5035, 0.7403, 0.2988]], "relaxed_in": "r²SCAN+rVV10", "starting_structure": "a guess, made by putting other elements into another crystal's structure, and relaxing or resizing it with learned potentials"}, "ground_state": {"method": "r²SCAN+rVV10", "program": "our DFT code", "energy_above_hull_meV_per_atom": 0, "magnetic_order": "none"}, "notes_on_the_results": {"notes": ["Aligned by the mean electrostatic potential, HSE06's valence-band top lies 0.22 eV below r²SCAN+rVV10's, and its conduction-band bottom 0.16 eV above r²SCAN+rVV10's, whose gap is 1.67 eV with the supercell's settings. These values leave out spin–orbit coupling, which narrows the ground state's gap by 0.18 eV. Unless it is said below, a deep level stays put while those edges move, so its depth changes by that edge's shift.", "The level (+1/−1) takes more than one electron at once, but there the charge 0 lies 0.06 eV higher with its hole self-trapped (and its self-interaction taken out), so near that a negative U isn't shown.", "At a charge of −1, it has 6 S at 2.87 to 3.36 Å, where Sn had 5 S at 2.67 to 3.26 Å, and lies 0.3 Å off the site. At a charge of +1, it has 5 S at 2.53 to 2.84 Å, where Sn had 4 S at 2.67 to 3.22 Å, and lies 0.6 Å off the site, and one S atom has moved 0.9 Å towards the defect's site.", "The following capture's numbers are only for information, and aren't settled, since one of its two states is never stable. At a charge of 0 the defect can capture an electron from the conduction-band bottom, which frees 1.15 eV. The atoms then move, by 5.4 amu^½ Å in mass-weighted distance, and give 0.49 eV to phonons, so the emission peaks at 0.66 eV. Of that relaxation, 0.14 eV is the correction for the cell's size, mostly for the ions' polarisation beyond it. The motion and its forces are only those within the cell. By the forces that set off that motion, the phonons' mean energy is 25 meV, and so the Huang–Rhys factor is 19. That makes the band 0.26 eV wide at half its height in the cold, and 0.39 eV at 300 K. The two states' parabolas cross 0.23 eV up, which is the classical barrier to capture without light. Any error in HSE06's gap passes into these energies. This capture is at the level (0/−1), 0.90 eV above the valence-band top and 1.15 eV below the conduction-band bottom. That isn't among the levels above, since the state at a charge of 0 misses being stable by 0.06 eV where it comes nearest. In that state the hole traps itself. 44% of its orbital is on one In, with 14% in all on two S nearby. The In's 3 bonds to S, of 2.87 to 2.96 Å, shorten by between 0.21 and 0.32 Å. The In moves 0.43 Å relative to those neighbours.", "At a charge of +1 at least one starting structure didn't settle, or rearranged the whole cell, and is left out.", "With the Fermi level at the valence-band top, the formation energy is 1.06 eV at a charge of 0. By these runs that charge is never stable.", "With the Fermi level less than 0.09 eV below the conduction-band bottom its energy is below zero, so it would form until it had pushed the Fermi level back."], "on_the_method": {"known_error": "Twenty donors' levels were 0.15 eV from measured ones on average, but the seven deeper than 0.1 eV were 0.4 off and the worst 1.4; formation energies were 0.5 eV off for Schottky and Frenkel pairs, nearly all in halides, and a like calculation of neutral oxygen vacancies was 0.8 eV off."}}, "run_times": {"this_property": ["Our DFT code, r²SCAN single point, 2 runs (14 atoms): 10 s (30 k-points) and 26 s (120 k-points) on 4 vCPUs (AMD EPYC).", "Our DFT code, r²SCAN single point with band energies (14 atoms, 30 k-points, bands at 100 k-points): 16 s on 16 vCPUs (AMD EPYC).", "Our DFT code, r²SCAN single point with band energies, 2 runs (14 atoms, 30 k-points): 22 s (bands at 35 k-points) and 26 s (bands at 40 k-points) on 4 vCPUs (AMD EPYC).", "Our DFT code, HSE06 single point with band energies (14 atoms, 30 k-points, bands at 5 k-points): 88 s on 16 vCPUs (AMD EPYC).", "Our DFT code, r²SCAN single point with band energies (14 atoms, 60 k-points, bands at 4 k-points): 20 s on 4 vCPUs (AMD EPYC).", "Our DFT code, r²SCAN DFPT Γ-point phonons, permittivity and Born charges with their ground state (14 atoms, 60 k-points, further k-points of its own for the field's response): 61 s on 16 vCPUs (AMD EPYC).", "Our DFT code, r²SCAN DFPT Γ-point phonons with their ground state (14 atoms, 200 k-points): 87 s on 16 vCPUs (AMD EPYC).", "pydefect, finite-size charge corrections, 15 runs: 2 to 4 s each on 4 vCPUs (AMD EPYC), summing to 33 s.", "Its runs, timed or not, include those on the perfect crystal, and any on an element, but not those behind its hull of competing phases."]}}